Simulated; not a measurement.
{"defect": "interstitial O", "place": "1.3 Å into the Si from interface 1, Si(001) under SiO₂", "stack": "SiO₂ on Si(001)", "series": ["interstitial O in a stack of SiO₂ on Si(001), by its depth at interface 1, Si(001) under SiO₂"], "model": "The clean cell has 258 atoms and is 12.2 × 12.2 Å in the plane. It repeats 18 Å of Si and 12 Å of amorphous SiO₂, with no vacuum. In the plane the Si has r²SCAN's lattice constant (a = 5.444 Å). The film is one small, fully bonded network of about 2.3 g/cm³, which stands in for the glass. The channel's atoms with one, two and three bonds to O number 2, 6 and 2 at interface 1, and 4, 5 and 2 at interface 2. The cell is one of 48 networks that were annealed by switching bonds under a model of springs, with six H atoms on chosen sorts of site. The learned potential PET-MAD relaxed the lowest, and r²SCAN chose among eight for a low energy, a clean gap, a small field in the channel and a usual density. The cell was aged until 47 anneals and pushes with PET-MAD proposed nothing that r²SCAN put 0.01 eV lower. r²SCAN then relaxed its atoms and its period. A real interface has many local structures, and this is only one.", "method": "Plane-wave PAW DFT in our DFT code, with waves that fade out about a cutoff of 510 eV and end at 561, the one k-point (¼, ¼, ¼) and 0.01 eV of Gaussian smearing. The meta-GGA r²SCAN and the screened hybrid HSE06 each relaxed all the atoms, at a fixed lattice. The learned potential PET-MAD, which knows no charge, relaxed 78 starts near this site and proposed 10 forms. Rough neutral single points, and then the relaxed states' orbitals, suggested which charges could be stable with the Fermi level between about -1.6 and 2.7 eV on HSE06's scale below. No charge past ±4 was tried, nor past ±2 in a cell that differs from the clean one only by an O atom or an added H. r²SCAN relaxed the likeliest forms, and some that were built by rule, with the charge +1 or 0. In each charge that it held, it also relaxed any new form among the lowest two that another learned potential found from those forms and 32 or more distortions. That search had two rounds, whose starts and forms are counted together, repeats included. The second had more and other distortions, and handed up to twice as many forms to r²SCAN. HSE06 relaxed the lowest of them and further starts, with the charge +1 or 0. Each charge's lowest state was then solved again, in every functional, with a free spin and a search for lower electronic states. A charge counts only if it stays at the defect. Its periodic images are removed by this study's own solution of Komsa and Pasquarello's model, with a Gaussian charge and a fitted dipole between layers of calculated permittivity, lined up at the far atoms. As a check, HSE06 relaxed each state again in a cell of twice the area, without that search. A layer's band edges are calculated apart, in the same functional on a k-mesh, and lined up by the potential at its inner atoms. They are the bulk material's, and lack a thin layer's confinement, though a monolayer's are those of the lone sheet. A crystal's have r²SCAN's shift from spin–orbit coupling, which nothing else has, and a glass's lie in the tails of its bands. No energy has vibrations or temperature.", "known_errors": "Against 10 measured levels of dangling bonds at Si and SiC under SiO₂, HSE06 was 0.58 eV off on average (28% of the gap). That failed our check, as it did no better between like cases than predicting no change. On Si its +1/0 levels were on average 0.31 eV too low (28%), and its 0/−1 levels 0.13 eV too high (12%). On SiC those of a C adatom over a second-layer C, which may not be the measured centre, were 2.01 eV too high (62%). Against 46 measured levels of main-group defects in bulk crystals, placed in the middle of such stacks' channels, HSE06 gave a value for 43, and was 0.13 eV off on average (7% of the gap). That missed our marks, but beat predicting no change between like cases. Against 24 measured levels of transition metals placed likewise, HSE06 was 0.18 eV off on average (13% of the gap). That passed our check. Against 9 measured levels in insulators, which are less surely assigned, HSE06 gave a value for 7, and was 0.54 eV off on average (8% of the insulator's calculated gap), mostly too low. That missed our marks, but beat predicting no change between like cases. Against 36 measured valence offsets at insulators, HSE06 was 0.73 eV off on average (36% of their size), mostly too low. That missed our marks, but beat predicting no change between like cases. HSE06's isotropic hyperfine couplings were a median of 22% from 9 measured ones. That missed our marks, but beat predicting no change between like cases. This stack's HSE06 barrier for holes from Si into amorphous SiO₂, as a mean over its interfaces, is 0.74 eV (17%) under the median of 4 laboratories' measurements. This stack's HSE06 barrier for electrons from the valence edge of Si into amorphous SiO₂, as a mean over its interfaces, is 0.49 eV (12%) under the median of 2 laboratories' measurements. A 4×4 k-mesh moved r²SCAN's formation energies of seven defects by up to 0.03 eV (about 1%) in a stack on Si that is 12 Å wide, and a Si vacancy's by 0.18 eV (about 5%) in one of 11 Å. The search for forms had one round unless the method says two, and it can miss a lower one, above all in a glass. After one round, a harder search put some charge over 0.1 eV lower in r²SCAN in 18 of 70 random defects, by 0.55 eV on average (19% of those formation energies) and up to 1.3. After two, a third round did so in 8 of 50 others, by 0.47 eV on average (23% of those formation energies) and up to 1.0. A state with fewer than two unpaired electrons had our DFT code's light search for lower electronic states, and its standard one lowered none of 180 such states. In 139 defects, VASP's r²SCAN levels on the same structures differed by 0.02 eV on average (0.8% of the first layer's HSE06 gap).", "notes": ["In HSE06's charge 0 the added atom has displaced one of the stack's own, which leaves O238 as the interstitial. ", "None of the other charges that were tried gave HSE06 a deep level in that range. This cell can't show a shallow level.", "The defect may have further levels in its own layer's wider gap, since a charge whose orbital lies in the bands of Si can't be kept on it here."], "conventions": "Edges, levels and orbitals count from each functional's own valence edge of Si, where that layer comes nearest to the defect. A formation energy has the Fermi level there, and exchanges atoms with O₂ molecules. Atoms keep their numbers in the clean stack. The near atoms' places count from the defect's centre, with z across the layers. Each is at its periodic image nearest that, so a bond may cross the cell's edge. An IAO charge is an atom's charge in our DFT code's intrinsic atomic orbitals.", "band_edges_eV": {"HSE06": {"Si": {"valence": 0.0, "conduction": 1.13}, "amorphous SiO₂": {"valence": -3.62, "conduction": 3.86}}, "HISS": {"Si": {"valence": 0.0, "conduction": 1.41}, "amorphous SiO₂": {"valence": -4.11, "conduction": 4.43}}, "TASK": {"Si": {"valence": 0.0, "conduction": 1.0}, "amorphous SiO₂": {"valence": -3.41, "conduction": 5.09}}, "r²SCAN": {"Si": {"valence": 0.0, "conduction": 0.76}, "amorphous SiO₂": {"valence": -3.03, "conduction": 3.33}}, "G₀W₀ from HSE06, in the bulk crystal, on HSE06's scale, with no like correction to the defect's levels": {"known_error": "G₀W₀'s edges aren't shown to be better than the hybrids'. It has no vertex terms or vibrations, its gap of Si is 1.41 eV, or 26% over the 1.12 measured at room temperature, and a start from r²SCAN made seven crystals' gaps 6 to 15% narrower.", "Si": {"valence": -0.55, "conduction": 0.86}}}, "lowest held charges as the Fermi level rises through the gap of Si": {"HSE06": ["0"], "HISS": ["0"], "TASK": ["0"], "r²SCAN": ["0"]}, "charge_states": [{"charge": "0", "formation_energy_eV": {"HSE06": -4.03, "HISS": -4.36, "r²SCAN": -4.18}, "in_HSE06": {"net_spin_moment_mu_B": 0, "atoms": [{"atom": "O259", "bonds_angstrom": {"Si158": 1.606, "Si153": 1.613}, "bond_angles_degrees": [150.2], "iao_charge": -0.93}, {"atom": "Si119", "bonds_angstrom": {"O238": 1.646, "Si110": 2.351, "Si109": 2.37, "Si129": 2.371}, "bond_angles_degrees": [100.8, 102.2, 102.4, 108.1, 120.0, 124.6], "iao_charge": 0.48, "iao_charge_in_the_clean_stack": -0.18}, {"atom": "Si121", "bonds_angstrom": {"O238": 1.612, "O189": 1.615, "O196": 1.62, "Si114": 2.292}, "bond_angles_degrees": [100.6, 107.1, 107.1, 109.3, 114.3, 117.8], "iao_charge": 1.45, "iao_charge_in_the_clean_stack": 1.06}, {"atom": "Si153", "bonds_angstrom": {"O222": 1.595, "O203": 1.605, "O259": 1.613, "O216": 1.627}, "bond_angles_degrees": [107.0, 107.1, 107.2, 111.3, 111.6, 112.6], "iao_charge": 1.84, "iao_charge_in_the_clean_stack": 1.84}, {"atom": "O238", "bonds_angstrom": {"Si121": 1.612, "Si119": 1.646}, "bond_angles_degrees": [146.0], "iao_charge": -0.9, "iao_charge_in_the_clean_stack": -0.93}, {"atom": "Si158", "bonds_angstrom": {"O225": 1.591, "O197": 1.603, "O259": 1.606, "O189": 1.614}, "bond_angles_degrees": [103.9, 107.6, 109.9, 110.1, 112.4, 112.6], "iao_charge": 1.83, "iao_charge_in_the_clean_stack": 1.83}], "new_bonds_angstrom": {"Si119–O238": 1.65, "Si121–O238": 1.61, "Si153–O259": 1.61, "Si158–O259": 1.61}, "broken_bonds_angstrom": {"Si119–Si121": 3.12, "Si153–O238": 3.68, "Si158–O238": 3.54}, "largest_move_of_a_host_atom_angstrom": {"within 5 Å": 3.36, "beyond": 0.31}, "included_correction_for_periodic_images_eV": 0.0, "near_atoms_angstrom": {"O259": [0.0, 0.0, 0.0], "Si158": [1.28, 0.97, -0.07], "Si153": [-0.75, -1.29, 0.62], "O222": [0.32, -2.09, 1.48], "O203": [-1.97, -0.74, 1.51], "O197": [0.83, 2.43, -0.55], "O189": [2.29, 0.47, -1.22], "O225": [2.09, 1.01, 1.3], "O216": [-1.27, -2.29, -0.55], "O202": [-2.23, -0.32, -1.79], "O238": [1.45, -1.78, -2.28], "Si129": [-1.71, -1.85, -2.06], "Si121": [2.74, -1.0, -1.71], "O195": [-2.63, 2.24, -1.03], "Si126": [-2.52, 1.21, -2.28], "O196": [3.25, -1.81, -0.4], "Si130": [0.77, 3.07, -2.05], "Si119": [0.24, -1.79, -3.41], "Si109": [-0.13, 0.12, -4.76], "Si114": [4.29, -0.46, -3.3], "Si110": [0.96, -3.54, -4.8]}}, "change of HSE06's formation energy in a cell of twice the area, eV": -0.01}], "to_add_to_HSE06's_formation_energies_eV": {"with O from amorphous SiO₂ that is in equilibrium with the element Si": 4.29}, "charges_tried_and_not_held": {"HSE06": {"+1": "a hole lay in the stack's own filled states, wholly or in part"}, "r²SCAN": {"+1": "a hole lay in the stack's own filled states, wholly or in part"}}, "agreement_of_the_functionals": {"formation_energies_of_one_sign": "1 of 1"}, "run_times": ["r²SCAN relaxation in our DFT code (258 atoms): 66 s on 16 vCPUs (AMD EPYC).", "search of the defect's forms with the learned potential PET-MAD, 2 runs (259 atoms): 389 to 446 s each on 16 vCPUs (AMD EPYC, Intel Xeon).", "r²SCAN single point with a search for lower states in our DFT code (258 atoms): 119 s on 16 vCPUs (AMD EPYC).", "r²SCAN rough single points on the proposed forms in our DFT code, 4 runs (259 atoms): 29 to 144 s each on 16 vCPUs (AMD EPYC 9755, Intel Xeon 6975P-C).", "r²SCAN relaxation in our DFT code, 6 runs (258 to 259 atoms): 12 to 16 s each on one H100.", "relaxations with a learned potential, and not DFT, 2 runs (259 atoms): 7 to 12 s each on one shared H100.", "r²SCAN single point with a search for lower states in our DFT code (259 atoms): 11 s on one H100.", "HSE06 relaxation in our DFT code, 4 runs (258 to 517 atoms): 15 to 41 s each on one H100.", "HSE06 single point with a search for lower states in our DFT code (258 atoms): 34 s on one H200.", "HSE06 single point with a search for lower states in our DFT code (259 atoms): 35 s on one H100.", "HISS single point with a search for lower states in our DFT code (259 atoms): 49 s on one H100.", "HISS single point with a search for lower states in our DFT code (258 atoms): 60 s on one H200.", "TASK single point with a search for lower states in our DFT code (259 atoms): 11 s on one H100.", "TASK single point with a search for lower states in our DFT code (258 atoms): 103 s on 16 vCPUs (AMD EPYC).", "HSE06 relaxation in our DFT code (516 atoms): 35 s on one H200."]}